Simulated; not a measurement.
{"formula": "CsWSbO6", "space_group": "Ima2", "property": "band gap under pressure", "method": {"name": "r²SCAN, from cells of slightly less and more volume with the shape and atoms relaxed, at 0 K", "program": "dft", "known_error": "In our tests of r²SCAN on nine mostly stiff crystals without moments, the gap's dE/d ln V was on average 1.0 eV from the measured one and its dE/dP 7 meV per GPa, though a soft crystal's error per GPa can be many times that."}, "notes": ["The slopes leave out spin–orbit coupling, which can change them.", "The remaining notes are on the crystal's structure and ground state.", "In a wide-gap oxide of Ti, V, Nb, Ta, Mo or W, the gap in r²SCAN is typically 0 to 15% below the measured edge of absorption, by our tests."], "caution": "Some of these results are doubtful; see the notes after them.", "values": {"gap_slope_with_pressure_meV_per_GPa": null, "gap_slope_with_log_volume_eV": null, "least_direct_gap_slope_with_log_volume_eV": null, "hydrostatic_bulk_modulus_GPa": 120}, "structure": {"cell": {"a": 7.213, "b": 10.262, "c": 7.44}, "sites": [["Cs", "4b", 0.25, 0.1276, 0], ["W", "4b", 0.25, 0.7418, 0.2639], ["Sb", "4a", 0, 0, 0.4866], ["O", "4b", 0.25, 0.0733, 0.4859], ["O", "4b", 0.25, 0.6862, 0.4914], ["O", "8c", 0.0644, 0.6272, 0.1773], ["O", "8c", 0.0642, 0.6293, 0.7988]], "relaxed_in": "r²SCAN", "starting_structure": "a calculated one from the Materials Project"}, "ground_state": {"method": "r²SCAN", "program": "dft", "energy_above_hull_meV_per_atom": 0, "band_gap_eV": 3.36, "band_gap_with_spin_orbit_eV": 3.34, "magnetic_order": "none"}, "notes_on_the_results": {"notes": ["With 2% less and more volume (steps of 0.02 in ln V), and the shape and atoms relaxed, the pressure changes by +2.52 and −2.26 GPa, which is a bulk modulus of 120 GPa. Each 1% of volume changes a by 0.32%, b by 0.24% and c by 0.44%.", "The r²SCAN gap changes by +98 meV when squeezed and by −111 meV when stretched. Those make no single slope. The squeezed side alone gives a dE/d ln V of −4.91 eV and the stretched side −5.55, and neither counts as a result.", "The least direct gap changes by +48 meV when squeezed and by −69 meV when stretched. Those make no single slope. The squeezed side alone gives a dE/d ln V of −2.38 eV and the stretched side −3.47, and neither counts as a result."]}, "run_times": {"this_property": ["r²SCAN relaxation in a fixed cell, 8 runs (18 atoms, 5×5×5 k-mesh): from 7 s (2 steps) to 65 s (5 steps) on 16 vCPUs, summing to 4.0 min.", "r²SCAN single point with band energies, 3 runs (18 atoms, 45 k-points, bands at 39 k-points): 12 to 13 s each on 16 vCPUs (Intel Xeon), summing to 37 s.", "Together these used 73 vCPU-minutes."]}}